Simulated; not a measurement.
{"formula": "Y2ScN3", "space_group": "Immm", "property": "band gap", "method": {"name": "HSE06, without phonons or spin–orbit coupling, but for the values that name the coupling", "program": "dft", "known_error": "In our tests on 150 semiconductors to which it gave 1 to 4 eV, HSE06 missed the measured gap by 0.3 eV on average, and was up to about 1 eV too narrow in ionic ones."}, "notes": ["Coordinates of k are in the reciprocal axes of the conventional cell."], "structure": {"cell": {"a": 3.366, "b": 4.789, "c": 10.121}, "sites": [["Y", "4i", 0, 0, 0.3346], ["Sc", "2a", 0, 0, 0], ["N", "2d", 0.5, 0, 0.5], ["N", "4j", 0.5, 0, 0.1577]], "relaxed_in": "r²SCAN", "starting_structure": "a calculated one from the Alexandria database"}, "values": {"band_gap_eV": 1.03, "gap_type": "indirect", "valence_top_at": "Γ", "conduction_bottom_at": "zone-boundary point k = (0.5, 0, 0.5)", "least_direct_gap_eV": 1.55, "least_direct_gap_at": "zone-boundary point k = (0.5, 0, 0.5)", "band_gap_with_spin_orbit_eV": 1.01}, "ground_state": {"method": "r²SCAN", "program": "dft", "energy_above_hull_meV_per_atom": 59, "band_gap_eV": 0.5, "magnetic_order": "none"}, "notes_on_the_results": {"notes": ["The gap with spin–orbit coupling is HSE06's, less the 0.02 eV that the coupling takes from the gap in r²SCAN on this structure."]}, "run_times": {"this_property": ["HSE06 single point with band energies (6 atoms, 243 k-points, bands at 6 k-points): 10 s on 16 vCPUs (AMD EPYC).", "r²SCAN+SOC single point with band energies (6 atoms, 200 k-points, with a search for the band edges over many further k-points): 8 s on 16 vCPUs (AMD EPYC).", "Together these used 4.8 vCPU-minutes.", "Of these, the runs added for a study of the band edges with spin–orbit coupling (methods run: r²SCAN+SOC) used 2.1 vCPU-minutes.", "A calculation may also rest on runs that weren't added for it."]}}